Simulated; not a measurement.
{"formula": "Ca2C2H", "space_group": "C2/c", "property": "band gap", "method": {"name": "HSE06, without phonons or spin–orbit coupling", "program": "dft", "known_error": "In our tests HSE06 closed several narrow gaps, of up to 0.3 eV, and an optical one of 0.75 eV. A zero can also be false where the real crystal has a lower symmetry."}, "values": {"band_gap_eV": 0.0}, "structure": {"cell": {"a": 12.66, "b": 4.404, "c": 6.501, "beta": 108.54}, "sites": [["Ca", "8f", 0.1318, 0.1776, 0.0976], ["C", "8f", 0.2219, 0.3586, 0.5223], ["H", "4e", 0, 0.9591, 0.25]], "relaxed_in": "r²SCAN", "starting_structure": "a calculated one, made by putting other elements into a structure from the Materials Project or the Crystallography Open Database and relaxing it with the learned potential PET-OMat"}, "ground_state": {"method": "r²SCAN", "program": "dft", "energy_above_hull_meV_per_atom": 121, "band_gap_eV": 0.0, "magnetic_order": "none"}, "notes_on_the_results": {"notes": ["The remaining notes are on the crystal's structure and ground state.", "Another structure of this formula, one from Alexandria in space group Imma, lies 15 meV per atom below the crystal."]}, "run_times": {"this_property": ["HSE06 single point with band energies (10 atoms, 100 k-points, bands at 12 k-points): 21 s on 16 vCPUs (Intel Xeon)."]}}